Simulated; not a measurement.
{"formula": "SrIn2O4", "space_group": "Pnma", "property": "an insulator's gap by self-consistent GW, the same whatever the starting functional", "method": {"name": "QSGW, starting from the crystal as relaxed in r²SCAN", "program": "VASP 6.6.1; our DFT code", "as_run": ["QSGW, by VASP on top of our DFT code's G₀W₀, on the structure that r²SCAN relaxed in our DFT code, without spin–orbit coupling or phonons. Starting from HSE06, the levels and orbitals are iterated in both G and the screening."], "by_quantity": ["band gap, least direct gap: QSGW"], "in_general": "Quasiparticle self-consistent GW iterates the levels and orbitals until they reproduce themselves, so it doesn't depend on the starting functional. Its screening lacks the attraction between electrons and holes and is too weak, so its gaps were 0.55 eV wider than measured ones on average over 154 crystals (Großmann and colleagues, 2025). Spin–orbit coupling and phonons, which both narrow gaps, are left out. Our DFT code calculates the first step and VASP the further cycles. Our own scripts extrapolate the first step in plane waves and k-points, add the cycles' change, corrected for their coarse mesh, and interpolate onto denser bands."}, "notes": ["QSGW, by VASP on top of our DFT code's G₀W₀, on the structure that r²SCAN relaxed in our DFT code, without spin–orbit coupling or phonons. Starting from HSE06, the levels and orbitals are iterated in both G and the screening."], "values": {"band_gap_by_QSGW_in_eV": 5.06, "least_direct_gap_by_QSGW_in_eV": 5.11}, "structure": {"cell": {"a": 9.85, "b": 3.276, "c": 11.531}, "sites": [["Sr", "4c", 0.2442, 0.25, 0.1526], ["In", "4c", 0.0695, 0.25, 0.3887], ["In", "4c", 0.0812, 0.25, 0.8939], ["O", "4c", 0.0805, 0.25, 0.5745], ["O", "4c", 0.2933, 0.25, 0.8334], ["O", "4c", 0.3792, 0.25, 0.5211], ["O", "4c", 0.4773, 0.25, 0.2828]], "relaxed_in": "r²SCAN", "starting_structure": "a measured one from the Crystallography Open Database"}, "notes_on_the_results": {"notes": ["Band gap by QSGW: 5.06 eV, indirect, from a point near k = (0, 0.19, 0.41) to Γ. The least direct gap is 5.11 eV, at Γ. Other k-points, in another valley or along a flat band, lie so near an edge in energy that whether the gap is direct is too close to tell. Taken at face value, the valence band is 0.03 eV lower at a point near k = (0.44, 0.44, 0) than at a point near k = (0, 0.19, 0.41). Here k is in the reciprocal axes of the conventional cell.", "Between the two edge states HSE06 gives a gap of 3.46 eV, one step of GW from it gives 4.27 and QSGW gives 5.06.", "Spin–orbit coupling changes r²SCAN's gap by under 0.02 eV, which isn't included."], "on_the_method": {"caveats": ["The numerical error is about ±0.14 eV, its largest part from the first step's extrapolations."], "uncertainty_of_the_calculation": {"band gap": "0.14 eV"}}}, "run_times": {"this_calculation": ["Our DFT code, G₀W₀@HSE06 quasiparticle energies with their ground state (28 atoms, 6 k-points, 965 bands, 100 eV screening cutoff): 2.0 min on 4 vCPUs (AMD EPYC).", "Our DFT code, G₀W₀@HSE06 quasiparticle energies with their ground state (28 atoms, 12 k-points, 965 bands, 100 eV screening cutoff): 83 s on 16 vCPUs (AMD EPYC).", "Our DFT code, G₀W₀@r²SCAN quasiparticle energies with their ground state, 2 runs (28 atoms, 3 k-points): 28 s (965 bands, 100 eV screening cutoff) and 54 s (1,061 bands, 105 eV screening cutoff) on 4 vCPUs (AMD EPYC).", "Our DFT code, G₀W₀@r²SCAN quasiparticle energies with their ground state (28 atoms, 3 k-points, 1,943 bands, 165 eV screening cutoff): 35 s on 16 vCPUs (AMD EPYC).", "Our DFT code, G₀W₀@r²SCAN quasiparticle energies with their ground state (28 atoms, 3 k-points, 3,694 bands, 260 eV screening cutoff): 1.8 min on 60 vCPUs (Intel Xeon).", "Our DFT code, r²SCAN single point with band energies, 3 runs (28 atoms, 24 k-points): from 8 s (bands at 1 k-point) to 18 s (bands at 5 k-points) on 4 vCPUs (AMD EPYC), summing to 41 s.", "Our DFT code, r²SCAN+SOC single point with band energies (28 atoms, 24 k-points, with a search for the band edges over many further k-points): 46 s on 16 vCPUs (AMD EPYC)."]}}